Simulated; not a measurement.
{"formula": "LaWN3", "space_group": "R3c", "property": "spontaneous polarisation and its reversal", "method": {"name": "r²SCAN, with a search for a non-polar structure from which the Berry phase could be followed, at 0 K", "program": "The DFT code, with our own scripts for that search", "known_error": "In our tests on eight crystals a second program repeated the reference's energy within about 4 meV per atom, but those references all had sound paths to their crystals, and lay less than 200 meV per atom above them."}, "notes": ["The reference was relaxed with its symmetry held, and is given with its own axes, origin and order of sites.", "References were sought only in the crystal's primitive cell. An antipolar order that needs a larger cell wasn't tried, and could lie far lower, even below the crystal.", "The values leave out spin–orbit coupling.", "The remaining notes are on the crystal's structure and ground state.", "The gap in r²SCAN is typically 20 to 30% too narrow, by our tests."], "values": {"spontaneous_polarisation_μC_per_cm2": null, "switching_barrier_upper_bound_meV_per_atom": null, "polar_well_depth_upper_bound_meV_per_atom": 42.7, "ideal_switching_field_upper_bound_MV_per_cm": null, "reference_energy_above_the_crystal_meV_per_atom": 42.7, "reference_structure": {"space_group": "R-3c", "cell": {"a": 5.657, "c": 13.721}, "sites": [["La", "6a", 0, 0, 0.25], ["W", "6b", 0, 0, 0], ["N", "18e", 0.4525, 0, 0.25]]}}, "structure": {"cell": {"a": 5.681, "c": 13.925}, "sites": [["La", "6a", 0, 0, 0], ["W", "6a", 0, 0, 0.2479], ["N", "18b", 0.0006, 0.4511, 0.0186]], "relaxed_in": "r²SCAN", "starting_structure": "a calculated one from the Materials Project"}, "ground_state": {"method": "r²SCAN", "program": "dft", "energy_above_hull_meV_per_atom": 0, "magnetic_order": "none"}, "notes_on_the_results": {"notes": ["No polarisation or barrier is given. The reference is a non-polar structure halfway to the reversed crystal, but it has no gap, or one under 0.15 eV, in r²SCAN (whose gaps are usually too narrow). Each atom is taken straight to a nearby place of its kind in the reversed copy, so routes on which a group turns far, and most on which layers slide, aren't tried.", "Another reference, in space group Pm-3m, lies 64.2 meV per atom above the crystal. It gives no polarisation, since it has no gap, or one under 0.15 eV, in r²SCAN (whose gaps are usually too narrow)."]}, "run_times": {"this_property": ["r²SCAN relaxation, 3 runs (10 atoms): from 8 s (4×4×4 k-mesh, 4 steps) to 11 s (7×7×7 k-mesh, 4 steps) on 4 vCPUs (AMD EPYC), summing to 30 s.", "r²SCAN relaxation (10 atoms, 7×7×7 k-mesh, 5 steps): 9 s on 16 vCPUs (AMD EPYC).", "r²SCAN single point, 2 runs (10 atoms, 9×9×9 k-mesh): 7 to 13 s each on 4 vCPUs (AMD EPYC).", "Together these used 5.7 vCPU-minutes."]}}